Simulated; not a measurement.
{"formula": "Na4AgAt5", "space_group": "R-3m", "property": "refractive index and optical absorption", "method": {"name": "r²SCAN with spin–orbit coupling, by independent particles, with the shift that would give HSE06's gap without the coupling, and without excitons, local fields or phonons", "program": "dft", "known_error": "In our tests it missed 15 measured gaps of compounds of Tl, Pb or Bi by 0.4 eV on average, mostly too low, and eight refractive indices were 4% too high."}, "notes": ["Each transition is smeared by 0.1 eV, which limits how well an onset is placed.", "The remaining notes are on the crystal's structure and ground state.", "Nearly all the compounds of At from which the hull is built are copies of like elements' compounds, so a missing competing phase is likelier than usual.", "Spin–orbit coupling, left out unless a result names it, is strong in At. In our r²SCAN tests it raised four astatides' formation energies by 0.2 eV per At atom, lowered KAtF₄'s by as much, and narrowed the astatides' gaps by up to 0.9 eV.", "The gap in r²SCAN+rVV10 is typically 20 to 30% too narrow, by our tests.", "With spin–orbit coupling a gap in r²SCAN+rVV10 is usually too narrow, so it needn't be nearer the real one than the gap without."], "caution": "Some of these results are doubtful; see the notes after them.", "structure": {"cell": {"a": 4.601, "c": 56.437}, "sites": [["Na", "6c", 0, 0, 0.2007], ["Na", "6c", 0, 0, 0.3979], ["Ag", "3a", 0, 0, 0], ["At", "3b", 0, 0, 0.5], ["At", "6c", 0, 0, 0.0985], ["At", "6c", 0, 0, 0.3033]], "relaxed_in": "r²SCAN+rVV10", "starting_structure": "a guess, made by putting other elements into another crystal's structure, with its cell estimated from like compounds, by learned potentials and a fit to DFT's volumes"}, "values": {"refractive_index_at_long_wavelengths": 2.16, "electronic_permittivity": 4.67, "refractive_index_at_589_nm": 2.36, "refractive_index_at_589_nm_by_polarisation": {"across c": 2.37, "along c": 2.34}, "birefringence_at_long_wavelengths": 0.019, "birefringence_at_589_nm": 0.031, "abbe_number": null, "onset_of_direct_absorption_at_1_per_μm_eV": 2.26, "onset_above_band_gap_eV": 0.41, "onset_of_direct_absorption_at_10_per_μm_eV": 3.7, "direct_absorption_at_589_nm_per_μm": 0.094, "efficiency_of_an_ideal_solar_cell_0.5_μm_thick_by_direct_absorption_percent": 14.4}, "ground_state": {"method": "r²SCAN+rVV10", "program": "dft", "energy_above_hull_meV_per_atom": 17, "magnetic_order": "none"}, "notes_on_the_results": {"notes": ["Every transition is moved up by 0.32 eV, which without the coupling would make the least direct gap 2.58 eV, as in HSE06. The coupling narrows r²SCAN's least direct gap by 0.73 eV, to 1.53 eV, which the shift makes 1.84 eV. It narrows r²SCAN's band gap by 0.73 eV, and the same change turns the 2.58 eV in HSE06 into 1.84 eV.", "Direct absorption that is under 1 per μm, but can still matter in a thick piece, begins at the least direct gap of 1.84 eV. The absorption at 589 nm is rough: near that height above the edge, a sum on this k-mesh without the coupling is up to 40% off the converged absorption. The absorption that is given below without the coupling is the converged one.", "The polarisations' onsets lie close together: their spread, from where one reaches 1 per μm to where all do, is 0.01 eV.", "Up to 9 eV, the mean ε₂, smoothed by 0.1 eV, has peaks of 5.0 at 4.3 eV, 6.5 at 5.7 eV and 5.0 at 8.1 eV.", "Light of 589 nm lies above the direct gap, so the index there is the real part of a complex one, which we haven't tested and which can change fast with the wavelength. The mean index rises by 0.1492 from 656 to 486 nm, for an Abbe number of 9.1, which doesn't count, since the crystal absorbs at or near those wavelengths.", "Sunlight (AM1.5G) offers 18.5 mA/cm² above the band gap of 1.84 eV, of which a film 500 nm thick on a mirror, with no reflection at its front, absorbs 10.2. With only the radiative loss of a perfect absorber with that gap, a film's efficiency would be 14.4%.", "Without the coupling, by the same functional and shift, absorption would reach 1 per μm at 3.09 eV, which is 0.51 eV above its band gap of 2.58 eV; the index at 589 nm would be 2.20; a film's efficiency would be 3.7%.", "HSE06's own gap with the coupling is 1.69 eV, where this spectrum takes 1.84."]}, "run_times": {"this_property": ["r²SCAN single point, 2 runs (10 atoms): 10 s (25 k-points) and 25 s (128 k-points) on 4 vCPUs (Intel Xeon).", "r²SCAN single point with band energies, 2 runs (10 atoms, 25 k-points): 16 s (bands at 8 k-points) and 30 s (bands at 35 k-points) on 4 vCPUs (Intel Xeon).", "HSE06 single point with band energies (10 atoms, 25 k-points, bands at 3 k-points): 59 s on 16 vCPUs (Intel Xeon).", "r²SCAN+SOC single point with band energies (10 atoms, 25 k-points, with a search for the band edges over many further k-points): 3.4 min on 16 vCPUs (Intel Xeon).", "r²SCAN+SOC single point with independent-particle optics (10 atoms, 100 k-points, 2,700-point k-mesh for the optics, 120 empty bands): 50 min on 32 vCPUs (Intel Xeon).", "r²SCAN single point with independent-particle optics (10 atoms, 100 k-points, 2,700-point k-mesh for the optics, 60 empty bands): 3.2 min on 16 vCPUs (Intel Xeon).", "r²SCAN single point with independent-particle optics (10 atoms, 64 k-points, 60 empty bands, k·p interpolation between the k-points): 8.3 min on 4 vCPUs (Intel Xeon).", "Together these used 29 vCPU-hours."]}}